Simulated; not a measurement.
{"formula": "KEuAsO4", "space_group": "P2_1/m", "property": "band gap", "method": {"name": "HSE06, without phonons or spin–orbit coupling", "program": "our DFT code", "known_error": "In our tests on three rock-salt chalcogenides of divalent europium, HSE06's gap was 1 to 1.5 eV narrower than the measured one, and we have no test on its other compounds."}, "notes": ["With divalent europium this gap depends on the code: VASP's is usually about 0.3 eV narrower than our DFT code's.", "HSE06 with spin–orbit coupling isn't set up here for magnets.", "Coordinates of k are in the reciprocal axes of the conventional cell.", "The remaining notes are on the crystal's structure and ground state.", "r²SCAN can make the volume of a compound of divalent Eu 5% too small.", "r²SCAN puts europium's filled 4f states too high, so the real gap may be much wider than r²SCAN's.", "r²SCAN can choose the wrong magnetic order, or give one to a crystal that really has none."], "caution": "The crystal's structure or ground state is in some doubt; see the notes after the results.", "structure": {"cell": {"a": 6.002, "b": 5.831, "c": 7.261, "beta": 106.23}, "sites": [["K", "2e", 0.1958, 0.25, 0.4276], ["Eu", "2e", 0.2841, 0.25, 0.9488], ["As", "2e", 0.7402, 0.25, 0.8162], ["O", "2e", 0.9076, 0.25, 0.0481], ["O", "2e", 0.9184, 0.25, 0.6727], ["O", "4f", 0.4422, 0.5205, 0.2164]], "relaxed_in": "r²SCAN", "starting_structure": "a calculated one from the Open Quantum Materials Database"}, "values": {"band_gap_eV": 1.95, "gap_type": "direct", "valence_top_at": "Γ", "conduction_bottom_at": "Γ", "least_direct_gap_eV": 1.95, "band_gap_with_spin_orbit_eV": null}, "ground_state": {"method": "r²SCAN", "program": "our DFT code", "energy_above_hull_meV_per_atom": 96, "band_gap_eV": 0.08, "magnetic_order": "ferromagnetic", "kind_of_order_is_decided_in_this_method": false}, "notes_on_the_results": {"notes": ["Both edges belong to the majority spin.", "The valence bands are as high at the zone-boundary point k = (0.5, 0, 0), to within 0.01 eV.", "The remaining notes are on the crystal's structure and ground state.", "Another structure of this formula, one built by analogy with a form of KBaAsO₄, in space group Pnma, lies 66 meV per atom below the crystal.", "Going by its formulas, the lowest mixture of competing phases holds more trivalent Eu than the crystal does. r²SCAN binds that ion too weakly, and so puts the crystal too low against that mixture.", "The magnetic order is undecided, since the lowest states are too close to rank with confidence."]}, "run_times": {"this_property": ["Our DFT code, HSE06 single point with band energies (14 atoms, 30 k-points, bands at 7 k-points, spin-polarised): 53 s on 16 vCPUs (Intel Xeon)."]}}